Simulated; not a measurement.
{"material": "amorphous Ge₁₆Sb₁₃Te₄₂Se₂₉", "family": "selector and phase-change alloys", "design": {"base": "Te", "second": "Se", "second_percent": 29, "third": "Ge", "third_percent": 16, "fourth": "Sb", "fourth_percent": 13}, "nominal_atomic_percent": {"Ge": 16.0, "Sb": 13.0, "Se": 29.0, "Te": 42.0}, "method": "A learned potential (a NEP) cooled 6 melts of about 100 atoms (starting temperature 1200 K) at 0.7 K/ps, under 0.3 GPa, and another, PET-MAD, annealed them. r²SCAN+rVV10 then relaxed each glass's atoms and volume at 0 K. The melts were cooled under a load, which was chosen to bring six trial glasses near their measured densities. So fast a quench leaves more disorder than a real glass has, and the composition may really crystallise or unmix. VASP then calculated the cells in r²SCAN+rVV10 at one k-point, without spin. A cell counts as relaxed if no force is over 0.15 eV/Å. A learned potential proposes how the ions follow a strain or a field, and directions in which it slides are pinned. That can leave one cell's modulus a fifth too high. The moduli are Voigt's averages, an upper bound. Neighbours are counted within 0.4 Å of the sum of their covalent radii but not across four-membered rings, and their means are over the atoms. The mean bond length averages each kind of bond's median. The formation energy is from the elements' crystals and molecules, whose runs had their own cutoff and k-meshes, with no correction. The electrons' responses are plain r²SCAN's. The spectrum is of independent electrons on a finer mesh, with the empty bands raised by HSE06's shift. Tauc's line is fitted where α is 100,000 to 400,000 per cm. The index is at 1550 nm, from that spectrum alone. The index leaves out the defects' absorption, below the Tauc gap or under 0.25 eV in r²SCAN. A nearly gapless cell's index can be a fifth from the others'.", "check_against_measurements": {"summary": "Against measurements on chalcogenide films and glasses, this method's mean error, and its root-mean-square error in a change, were: density 3% low and 4% (32 cases, and 1 with no value); Young's modulus 14% low and 20% (32 cases); index 7% high and 11% (18 cases); dielectric constant κ 4% high and 24% (8 cases, and 2 with no value); Tauc gap 22% low and 29% (27 cases). Over amorphous materials of all sorts, they were 1% high and 2% for 50 bond lengths, and 1% high and 13% for 53 coordination numbers. Between like materials the Tauc gap did no better than predicting no change. There were too few cases to judge dielectric constant κ. No formation energy or thermal conductivity was compared.", "properties": {"density": {"bar": "met", "least_change_taken_as_resolved": "10%"}, "Young's modulus": {"bar": "missed, with an error in a change of 20%, against a bar of 13% and 44% for predicting no change", "least_change_taken_as_resolved": "22%"}, "refractive index": {"bar": "missed, with an error in a change of 11%, against a bar of 3.5% and 22% for predicting no change", "least_change_taken_as_resolved": "13%"}, "mean bond length": {"bar": "missed, with an error in a change of 2.7% among films, against a bar of 2% and 22% for predicting no change", "least_change_taken_as_resolved": "4%"}, "mean coordination number": {"bar": "missed, with an error in a change of 13% (15% among films), against a bar of 10% and 69% for predicting no change", "least_change_taken_as_resolved": "17%"}}, "failed": {"Tauc gap, between like materials": "an error in a change of 29%, against a bar of 9% and 24% for predicting no change"}}, "remarks": ["Tauc's line is fitted to the cells' mean r²SCAN spectrum of independent electrons, raised by that much, where α is 100,000 to 400,000 cm⁻¹."], "density_g_per_cm3": {"mean": 5.161, "standard_error": 0.011, "cells": 6}, "youngs_modulus_gpa": {"mean": 17.747, "standard_error": 0.499, "cells": 6}, "refractive_index": {"mean": 3.608, "standard_error": 0.023, "cells": 4}, "static_dielectric_constant": {"mean": 26.505, "standard_error": 3.049, "cells": 3}, "tauc_gap_ev": {"mean": 0.928, "standard_error": 0.016, "cells": 4}, "mean_coordination": {"mean": 2.517, "standard_error": 0.013, "cells": 6}, "mean_bond_length_angstrom": {"mean": 2.627, "standard_error": 0.004, "cells": 6}, "formation_energy_ev_per_atom": {"mean": -0.054, "standard_error": 0.002, "cells": 6}, "reuss_lower_bound_on_youngs_modulus_gpa": 15.743, "neighbours": {"Ge": {"Ge": {"number": 0.062, "median_distance_angstrom": 2.47}, "Sb": {"number": 0.021, "median_distance_angstrom": 2.749}, "Se": {"number": 2.365, "median_distance_angstrom": 2.387}, "Te": {"number": 1.479, "median_distance_angstrom": 2.623}}, "Sb": {"Ge": {"number": 0.026, "median_distance_angstrom": 2.749}, "Sb": {"number": 0.026, "median_distance_angstrom": 3.037}, "Se": {"number": 1.462, "median_distance_angstrom": 2.641}, "Te": {"number": 1.577, "median_distance_angstrom": 2.874}}, "Se": {"Ge": {"number": 1.305, "median_distance_angstrom": 2.387}, "Sb": {"number": 0.655, "median_distance_angstrom": 2.641}, "Te": {"number": 0.069, "median_distance_angstrom": 2.57}}, "Te": {"Ge": {"number": 0.563, "median_distance_angstrom": 2.623}, "Sb": {"number": 0.488, "median_distance_angstrom": 2.874}, "Se": {"number": 0.048, "median_distance_angstrom": 2.57}, "Te": {"number": 1.04, "median_distance_angstrom": 2.804}}}, "spectrum": {"note": "Near and below the gap it includes the defect states that so fast a quench leaves.", "photon_energy_ev": [0.4, 0.9, 1.4, 1.9, 2.4, 2.9, 3.4, 3.9], "epsilon_2": [0.0, 0.755, 4.124, 9.353, 12.194, 13.095, 12.033, 10.64]}, "notes_on_the_results": {"remarks": ["Cell 1 gave no response to a field. Its gap in r²SCAN is under 0.25 eV, which is too narrow for a finite field.", "HSE06's highest filled and lowest empty levels at Γ, which may be a defect's, lie 0.16, 1.29, 1.20, 1.11 eV apart in the cells. It puts the six levels on each side of the gap 0.37 eV further apart, on average, than r²SCAN does.", "The cells' own indices are 3.670, 3.578, 3.615, 3.568, and those cells' mean density is 5.164 g/cm³."]}, "run_times": ["melt and quench on a learned NEP in LAMMPS, and an anneal on PET-MAD-S 1.6, 6 runs (97 to 103 atoms): 638 to 697 s each on 4 vCPUs (Intel Xeon).", "r²SCAN+rVV10 relaxation in VASP, 6 runs (97 to 103 atoms): 475 to 2,628 s each on 16 vCPUs (AMD EPYC, Intel Xeon).", "r²SCAN response to a field in VASP, with no result: 143 s on 16 vCPUs (AMD EPYC).", "r²SCAN+rVV10 elastic constants in VASP, 6 runs (97 to 103 atoms): 892 to 1,476 s each on 16 vCPUs (AMD EPYC, Intel Xeon).", "HSE06 levels in VASP, 4 runs (97 to 103 atoms): 194 to 997 s each on 16 vCPUs (AMD EPYC, Intel Xeon).", "r²SCAN optical spectrum in VASP, 4 runs (97 to 103 atoms): 585 to 870 s each on 16 vCPUs (AMD EPYC, Intel Xeon).", "r²SCAN response to a field in VASP, 3 runs (97 to 103 atoms): 2,063 to 2,217 s each on 16 vCPUs (AMD EPYC, Intel Xeon).", "r²SCAN+rVV10 force constants in VASP, 3 runs (97 to 103 atoms): 730 to 1,179 s each on 16 vCPUs (AMD EPYC)."]}